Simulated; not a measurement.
{"formula": "Sr3AcV2O8", "space_group": "C2", "property": "relaxed structure and formation energy", "method": {"name": "r²SCAN+U (U = 1 eV on V)", "program": "dft", "known_error": "On oxides and halides with a U in our tests, it missed measured formation enthalpies by 0.03 eV per atom and volumes by 1% on average."}, "notes": ["A learned potential took the relaxation's first steps, and DFT finished it. No distortion of lower symmetry was looked for, except any that an order of spins or orbitals brings, so the crystal may be unstable against one.", "The values with spin–orbit coupling rest on a further run, with no atom moved and the spins started along c. All the others leave it out.", "The hull is built from a list of measured and predicted phases of these elements, in the same method. Most of those were relaxed by a learned potential and then loosely by DFT, which in a few left the potential's cell as it was.", "The energies of the metals with a U, and of O₂, F₂ and Cl₂, each have a shift that is fitted to measured formation enthalpies.", "A label such as Sr1 counts that element's sites, in the structure's order.", "The crystal's structure is within 0.1 Å of space group Amm2.", "The formation energy is relative to fcc Sr (ferromagnetic in r²SCAN, unlike the real metal; the moments lower that metal by about 8 meV per Sr atom), fcc Ac, V's fitted energy and O₂'s fitted energy.", "Our list of phases has no other structure of this formula, so none was compared.", "Actinium has no stable isotope, so this crystal is radioactive.", "Its gap is called direct or indirect in the zone of the magnetic cell, which is twice as large as the crystal's primitive cell and folds its bands.", "In our tests on oxides, the gap in r²SCAN with a U missed measured ones by 0.5 eV on average, and was about as often too wide as too narrow.", "r²SCAN+U can choose the wrong magnetic order, or give one to a crystal that really has none.", "With a U, an order of the d orbitals can distort a crystal far more than it really does."], "caution": "Some of these results are doubtful; see the notes after them.", "structure": {"cell": {"a": 5.481, "b": 12.747, "c": 5.468, "beta": 90.34}, "sites": [["Sr", "2a", 0, 0, 0], ["Sr", "2a", 0, 0.2856, 0], ["Sr", "2b", 0, 0.4978, 0.5], ["Ac", "2b", 0, 0.7864, 0.5], ["V", "2a", 0, 0.6366, 0], ["V", "2b", 0, 0.1396, 0.5], ["O", "2a", 0, 0.482, 0], ["O", "2a", 0, 0.8042, 0], ["O", "2b", 0, 0.3021, 0.5], ["O", "2b", 0, 0.9796, 0.5], ["O", "4c", 0.2396, 0.6425, 0.2407], ["O", "4c", 0.2497, 0.6418, 0.7462]], "relaxed_in": "r²SCAN+U (U = 1 eV on V)", "before_relaxation": {"source": "a guess, made by putting other elements into another crystal's structure, and relaxing or resizing it with learned potentials", "space_group": "Amm2", "cell": {"a": 5.46, "b": 5.47, "c": 12.715}, "sites": [["Sr", "2a", 0, 0, 0], ["Sr", "2a", 0, 0, 0.2872], ["Sr", "2b", 0.5, 0, 0.4982], ["Ac", "2b", 0.5, 0, 0.7876], ["V", "2a", 0, 0, 0.6375], ["V", "2b", 0.5, 0, 0.1403], ["O", "2a", 0, 0, 0.4819], ["O", "2a", 0, 0, 0.805], ["O", "2b", 0.5, 0, 0.304], ["O", "2b", 0.5, 0, 0.9791], ["O", "8f", 0.2509, 0.2485, 0.6425]]}}, "values": {"formation_energy_eV_per_atom": -3.122, "energy_above_hull_meV_per_atom": 0, "band_gap_eV": 0.41, "gap_is_direct": false, "least_direct_gap_eV": 0.73, "density_g_per_cm3": 6.26, "volume_Å3_per_atom": 13.64, "magnetic_order": "antiferromagnetic", "kind_of_order_is_decided_in_this_method": false, "net_moment_μB_per_formula_unit": 0.0, "formation_energy_with_spin_orbit_eV_per_atom": -3.121, "band_gap_with_spin_orbit_eV": 0.41, "dimensions_of_bonding": 3, "is_polar": true, "nearest_neighbours_Å": {"V–O": 1.86, "Ac–O": 2.46, "Sr–O": 2.49}, "neighbours": {"Sr1, Sr2 and Sr3": "9 O at 2.49 to 2.75 Å", "Ac": "9 O at 2.46 to 2.75 Å", "V1": "6 O at 1.86 to 2.14 Å [VO₆ octahedron, uneven bonds]", "V2": "6 O at 1.93 to 2.07 Å [VO₆ octahedron]", "O1": "1 V at 1.97 Å and 5 Sr (1 at 2.50, 2 at 2.74 and 2 at 2.75 Å)", "O2 and O3": "1 V at 2.07 to 2.14 Å, 3 Sr at 2.49 to 2.75 Å and 2 Ac at 2.74 to 2.75 Å", "O4": "1 V at 2.04 Å, 1 Ac at 2.46 Å and 4 Sr at 2.75 Å", "O5 and O6": "2 V at 1.86 to 2.01 Å (177° apart), 3 Sr at 2.65 to 2.68 Å and 1 Ac at 2.66 to 2.67 Å"}, "shortest_distances_of_other_pairs_Å": {"Sr–V": 3.25, "Ac–V": 3.32, "Sr–Sr": 3.64, "Sr–Ac": 3.68, "V–V": 3.86}, "lowest_mixture_of_other_formulas": [{"formula": "Sr2VO4", "space_group": "I4/mmm", "share_of_atoms": 0.5, "formation_energy_eV_per_atom": -3.001, "structure_is_from": "the Materials Project"}, {"formula": "SrAcVO4", "space_group": "C2", "share_of_atoms": 0.5, "formation_energy_eV_per_atom": -3.204, "structure_is_by_analogy": true}]}, "notes_on_the_results": {"notes": ["The crystal's relaxation began in space group Amm2 with 14 atoms in the primitive cell, and didn't keep that symmetry.", "Through its 9 O, Sr1 shares faces with 5 Sr and 4 V, edges with 2 Sr and 2 Ac, and corners with 4 Sr, 4 Ac and 1 V. Through its 9 O, Sr2 shares faces with 1 Sr, 4 Ac and 4 V, edges with 4 Sr, and corners with 8 Sr and 1 V. Through its 9 O, Sr3 shares faces with 4 Sr, 1 Ac and 4 V, edges with 2 Sr and 2 Ac, and corners with 8 Sr and 1 V. Through its 9 O, Ac shares faces with 5 Sr and 4 V, edges with 4 Sr, and corners with 4 Sr, 4 Ac and 1 V. Through its 6 O, V1 shares faces with 6 Sr and 2 Ac, and corners with 2 Sr and 4 V (V–O–V 177°). Through its 6 O, V2 shares faces with 6 Sr and 2 Ac, and corners with 1 Sr, 1 Ac and 4 V (V–O–V 177°).", "The relaxed crystal is itself among the listed phases, one built by analogy with a form of Sr₃NdMn₂O₈.", "The magnetic order is undecided, since the lowest states are too close to rank with confidence.", "Occupations of the d shells' natural orbitals, out of 1 for each spin, with U = 1 eV on V: V1, majority 0.97, 0.35, 0.34, 0.29, 0.28 and minority 0.30, 0.27, 0.17, 0.16, 0.12; V2, majority 0.93, 0.89, 0.30, 0.23, 0.20 and minority 0.25, 0.22, 0.13, 0.10, 0.09.", "The electrons with a U may settle in several states, and this is the lowest that a search found in this cell. The orbitals with a U have less symmetry than the starting structure, and the atoms were free to follow."]}, "run_times": {"relaxation_and_ground_state": ["The learned potential PET-OMat, first guess at the structure, which DFT may not use (14 atoms): 8 s on 4 vCPUs (AMD EPYC).", "r²SCAN+U single point, 7 runs (14 atoms): from 42 s (72 k-points, light settings) to 3.1 min (75 k-points, spin-polarised) on 4 vCPUs (Intel Xeon), summing to 13 min.", "r²SCAN+U single point, 22 runs (spin-polarised): from 12 s (14 atoms, 60 k-points) to 5.5 min (28 atoms, 168 k-points) on 16 vCPUs, summing to 28 min.", "r²SCAN+U search for the lowest filling of the orbitals, 3 runs (spin-polarised, light settings): from 68 s (28 atoms, 9 k-points) to 13 min (14 atoms, 3×3×3 k-mesh) on 4 vCPUs (Intel Xeon), summing to 16 min.", "r²SCAN+U relaxation, 9 runs (spin-polarised): from 3.0 min (14 atoms, 240 k-points, 2 steps) to 24 min (56 atoms, 32 k-points, 12 steps) on 16 vCPUs, summing to 80 min.", "r²SCAN+U relaxation (56 atoms, 84 k-points, spin-polarised, 2 steps): 70 min on 32 vCPUs (Intel Xeon).", "r²SCAN+U single point with band energies, 4 runs (28 atoms, spin-polarised): from 39 s (32 k-points, bands at 11 k-points) to 15 min (168 k-points, bands at 197 k-points) on 16 vCPUs, summing to 29 min.", "r²SCAN+U+SOC single point with band energies (28 atoms, 32 k-points, bands at 11 k-points): 2.8 min on 16 vCPUs (AMD EPYC).", "Together these used 77 vCPU-hours."]}}